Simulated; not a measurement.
{"film": "amorphous TeO₂", "guest": "Sr", "method": "Plane-wave PAW DFT in our DFT code, at Γ, in fixed periodic cells with one added atom of the guest. Many starts were proposed by a learned potential, and r²SCAN found every structure here, with a cutoff of 330 eV, coarse grids and a held total spin. Energies are single points at those structures, with a free spin and the program's search for lower electronic states, in r²SCAN, r²SCAN+rVV10 and PBEsol at 570 eV, and in HSE06 and DD-PBE0 at 510 eV. (The cutoffs are smooth, and the program's warnings quote their upper ends, 10% higher.) Another method may prefer another site, spin or path than r²SCAN's. DD-PBE0 is PBE0 with 1/ε∞ of exact exchange, here 0.22. A full shell with a wide gap was tested for a magnetic state only in r²SCAN. There is no spin–orbit coupling, and no thermal or zero-point term. A cell's highest filled and lowest empty Kohn–Sham levels are given where they lie at the guest, shifted for its images, which can put them outside the gap.", "cells": "The film is modelled by 6 periodic cells, with no surface, which were chosen from 8 for a low energy and a wide gap. First the learned potential PET-MAD-S 1.6 quenched them from the melt at a median rate of about 50 K/ps, with springs to keep hot anions from pairing. r²SCAN, in an earlier build of our DFT code, then aged each by keeping whichever of over 100 local disturbances lowered it, and r²SCAN+rVV10 relaxed it to zero stress. This record uses 2 of them.", "check_against_measurements": "We found no measured energy of solution or charge level to check these against. Ten ions' bonds in silica, two silicate glasses and As₂Se₃ were a mean of 3.7% from those in X-ray absorption, and mostly too long, which missed our mark of 3%. The measured ions have compensating charges nearby, which these lack, and six are in a glass of another composition.", "known_errors": "Cells scatter by a median 0.14 eV, and in 10 trials another seed's first search moved the stablest energy by a mean of 0.15 eV (each about 6% of a typical one), and at worst by 0.65 eV. In cells four times as large, 9 energies at charge +1 moved by a mean of 0.02 eV (about 1%), 16 at +2 by 0.10 eV (2%), and 10 at higher charges by 0.25 eV (5%), and at worst by 0.53 eV. About a tenth of charged sites have a potential that is centred away from the guest, and can be further off. VASP's r²SCAN, at the same structures, differed from 21 energies of solution by a mean of 0.04 eV (1.5%). A search twice as hard found a site over 0.1 eV lower for 16 of 81 charges, and ended that much higher for 3. Real films have rarer and deeper sites, and other defects, than a few small cells do, and their density may differ.", "film_alone": {"atoms_in_a_cell": {"O": 68, "Te": 34}, "density_g_per_cm3": 5.61, "r²SCAN_permittivity_at_Γ_as_a_median_of_three_cells": {"static": 24.56, "optical": 4.49}, "gap_at_Γ_eV": {"r²SCAN": 3.12, "r²SCAN+rVV10": 3.09, "PBEsol": 2.74, "HSE06": 3.91, "DD-PBE0": 4.42}}, "definitions": "An energy of solution is that of moving one atom from its own crystal (fcc Sr, relaxed in each semilocal method on a dense mesh), or from the vacuum, to the lowest site found in a cell. Any electrons go to or from the middle of that method's gap. A real contact sets another Fermi level, and each eV higher adds the charge × 1 eV, so a negative energy needn't mean that the metal dissolves. A charge is the whole cell's, and needn't be the guest's oxidation state. Its images are corrected by Kumagai and Oba's scheme. Charges from 0 to +2 were tried. A learned potential relaxed over 100 starts in a cell, in its voids and its bonds, and at each charge r²SCAN relaxed the lowest few and some others. In cell 1 r²SCAN also started from low sites found there for Sn. In cell 2 r²SCAN also started from low sites found there for Ca and Sn. The guest replaces no atom, so a slow reaction with the film could end lower. A charge has values only if r²SCAN leaves no loose electron, hole or spin in the film in at least half of the cells, though the film's own bonds may take up or give a pair of electrons. A level under 0 or over the gap lies in a band. Two of the film's atoms count as bonded up to 0.33 Å over their covalent radii's sum, unless both are Si, Ge, B or P and they share two or more N, O or C neighbours. A bond is listed as broken or made only if their distance also changes by over 0.5 Å, and a metal's contacts with metals, Si or Ge aren't listed.", "stablest_charge_at_mid-gap": {"r²SCAN": "+2", "r²SCAN+rVV10": "+2", "PBEsol": "+2", "HSE06": "+2", "DD-PBE0": "+2"}, "its_mean_energy_of_solution_eV": {"from_its_crystal": {"r²SCAN": -4.92, "r²SCAN+rVV10": -5.19, "PBEsol": -4.95}, "from_the_free_atom": {"r²SCAN": -6.75, "r²SCAN+rVV10": -7.17, "PBEsol": -6.76, "HSE06": -6.48, "DD-PBE0": -6.46}}, "mean_charge_levels_over_the_valence_edge_eV": {"r²SCAN": {"+2/0": 1.78}, "r²SCAN+rVV10": {"+2/0": 1.76}, "PBEsol": {"+2/0": 1.65}, "HSE06": {"+2/0": 2.38}, "DD-PBE0": {"+2/0": 2.61}}, "methods_agree_on": {"the_stablest_charge": true, "the_sign_from_its_crystal": true, "the_sign_from_the_free_atom": true}, "by_charge": {"0": {"mean_from_its_crystal_eV": {"r²SCAN": -4.49, "r²SCAN+rVV10": -4.78, "PBEsol": -4.4}, "mean_from_the_free_atom_eV": {"r²SCAN": -6.32, "r²SCAN+rVV10": -6.76, "PBEsol": -6.21, "HSE06": -5.63, "DD-PBE0": -5.65}, "r²SCAN_lowest_sites": {"cell 1": {"from_its_crystal_eV": -4.35, "film's_bonds_changed": {"broken": {"Te–O": 4}, "made": {"Te–O": 4, "Te–Te": 1}}, "neighbours_Å": "O 2.43, O 2.44, O 2.58, O 2.58, O 2.60, O 2.63, O 2.66, O 2.73", "guest's_Bader_charge_e": 1.66, "cell's_moment_μB": 0, "atoms_within_3.6_Å_of_the_guest_xyz": "O -1.22 1.86 0.97; O -1.48 0.03 -1.93; O 0.80 -2.40 -0.50; O -0.14 -1.74 1.90; O 2.38 -0.77 0.69; O 1.46 1.54 1.55; O 1.09 1.68 -1.74; O -2.63 -0.54 0.51; Te 1.58 -2.78 1.30; Te 2.93 0.47 2.01"}, "cell 2": {"from_its_crystal_eV": -4.62, "film's_bonds_changed": {"broken": {"Te–O": 3}}, "neighbours_Å": "O 2.38, O 2.46, O 2.53, O 2.54, O 2.64, O 2.67, O 3.04", "guest's_Bader_charge_e": 1.69, "cell's_moment_μB": 0, "atoms_within_3.6_Å_of_the_guest_xyz": "O -0.77 1.72 1.45; O -2.24 -0.73 0.73; O 2.00 0.32 1.52; O -0.58 1.83 -1.66; O 1.51 -1.11 -1.86; O 1.12 -2.16 1.10; O -0.23 -0.95 2.88; O -0.63 -3.19 -0.83; Te 1.70 -0.93 2.82; O 1.56 2.96 -0.74; O -3.11 1.72 -0.39"}}}, "+2": {"mean_from_its_crystal_eV": {"r²SCAN": -4.92, "r²SCAN+rVV10": -5.19, "PBEsol": -4.95}, "mean_from_the_free_atom_eV": {"r²SCAN": -6.75, "r²SCAN+rVV10": -7.17, "PBEsol": -6.76, "HSE06": -6.48, "DD-PBE0": -6.46}, "r²SCAN_lowest_sites": {"cell 1": {"from_its_crystal_eV": -4.76, "charge_correction_in_that_eV": 0.34, "film's_bonds_changed": {"broken": {"Te–O": 3}, "made": {"Te–O": 1}}, "neighbours_Å": "O 2.40, O 2.53, O 2.54, O 2.57, O 2.63, O 2.70, O 2.71, O 3.06", "guest's_Bader_charge_e": 1.67, "cell's_moment_μB": 0, "atoms_within_3.6_Å_of_the_guest_xyz": "O -0.48 2.00 -1.24; O -0.89 -2.24 0.79; O 1.93 -0.42 -1.60; O -2.55 -0.22 -0.22; O -0.26 -0.19 2.61; O 2.01 1.63 0.78; O 1.71 -1.54 1.43; O -0.22 -1.89 -2.39; Te 0.43 -1.93 2.73; Te -2.77 -2.15 0.60; Te 2.55 0.80 2.35"}, "cell 2": {"from_its_crystal_eV": -5.08, "charge_correction_in_that_eV": 0.31, "film's_bonds_changed": {"broken": {"Te–O": 2}, "made": {"Te–O": 1}}, "neighbours_Å": "O 2.46, O 2.48, O 2.50, O 2.64, O 2.65, O 2.71, O 2.85", "guest's_Bader_charge_e": 1.68, "cell's_moment_μB": 0, "atoms_within_3.6_Å_of_the_guest_xyz": "O 0.27 -2.34 0.73; O 1.88 1.61 -0.09; O -0.54 0.75 -2.32; O 0.38 -1.61 -2.06; O 2.40 -1.04 -0.40; O -1.60 2.10 0.61; O 1.37 -0.61 2.42; Te 1.95 -2.30 1.80; O -1.73 -1.82 2.54; Te 3.46 0.76 -0.50"}}}}, "charges_with_no_value": {"+1": "In r²SCAN much of the spin lies in the film, away from the guest, in most or all of the cells."}, "run_times": ["the guest's starting places, by geometry alone, 2 runs: 9 to 10 s each on 4 vCPUs (AMD EPYC 9755).", "relaxations with a learned potential, and not DFT, 12 runs (103 atoms): 6 to 19 s each on one shared H100.", "relaxations at each charge, in r²SCAN at the searches' cutoff, in our DFT code, 2 runs (103 atoms): 52 to 65 s each on one H100.", "relaxations at each charge, in r²SCAN at the searches' cutoff, in our DFT code, 4 runs (103 atoms): 99 to 446 s each on 4 vCPUs (AMD EPYC 9755).", "single points in r²SCAN, then r²SCAN+rVV10, then PBEsol, with the search for lower states, in our DFT code, 6 runs (102 to 103 atoms): 82 to 149 s each on 8 vCPUs (AMD EPYC, AMD EPYC 9755).", "single points in HSE06, then DD-PBE0, with the search for lower states, in our DFT code, 2 runs (102 atoms): 13 to 18 s each on one H200.", "relaxations of the film with the guest taken out, in r²SCAN at the searches' cutoff, in our DFT code, 2 runs (102 atoms): 306 to 767 s each on 4 vCPUs (AMD EPYC 9755).", "single points in r²SCAN, with the search for lower states, in our DFT code, 2 runs (102 atoms): 122 to 148 s each on 8 vCPUs (AMD EPYC 9755).", "single points in HSE06, then DD-PBE0, with the search for lower states, in our DFT code, 4 runs (103 atoms): 15 to 20 s each on one H100.", "the free atom in r²SCAN, in our DFT code (1 atoms): 42 s on 8 vCPUs (AMD EPYC).", "the free atom in r²SCAN+rVV10, in our DFT code (1 atoms): 44 s on 8 vCPUs (AMD EPYC).", "the free atom in PBEsol, in our DFT code (1 atoms): 8 s on 8 vCPUs (AMD EPYC).", "the free atom in HSE06, in our DFT code (1 atoms): 36 s on 8 vCPUs (AMD EPYC).", "the free atom in DD-PBE0, in our DFT code (1 atoms): 67 s on 8 vCPUs (AMD EPYC 9755).", "the guest's own crystal, relaxed in r²SCAN, in our DFT code (1 atoms): 41 s on 8 vCPUs (AMD EPYC).", "the guest's own crystal, relaxed in r²SCAN+rVV10, in our DFT code (1 atoms): 44 s on 8 vCPUs (AMD EPYC).", "the guest's own crystal, relaxed in PBEsol, in our DFT code (1 atoms): 12 s on 8 vCPUs (AMD EPYC)."]}